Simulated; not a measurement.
{"formula": "Bi3In5S12", "space_group": "C2/m", "property": "point defect", "of": {"defect": "S on Bi's site", "site": ["Bi", "4i", 0.3228, 0, 0.7699]}, "method": {"name": "DD-RSH-CAM supercell at one k-point, with the atoms held where r²SCAN left them after a search in PBEsol, and corrected for its size", "program": "VASP 6.6.1, with our DFT code for the band gap and the permittivities, and pydefect 0.10.1 for the correction"}, "notes": ["VASP then ran DD-RSH-CAM on four of the defect's structures and on the perfect cell, with the atoms held. Those are the states that were stable in r²SCAN or might become so, and the hybrid hasn't tested any other charge. The valence-band top is the perfect cell's highest level, moved by r²SCAN's step from its k-point to the true top, and the gap of 2.2 eV is DD-RSH-CAM's by our DFT code. These values leave out spin–orbit coupling, which narrows the ground state's gap by 0.12 eV. DD-RSH-CAM's share of exact exchange falls from 100% at short range to 11% at long range, which is the inverse of the crystal's electronic permittivity, and is half way between at 0.4 Å.", "Only the nearest neighbours are listed, so longer bonds may be left out.", "The remaining notes are on the crystal's structure and ground state.", "With spin–orbit coupling a gap in r²SCAN is usually too narrow, so it needn't be nearer the real one than the gap without."], "caution": "Some of these results are doubtful; see the notes after them.", "structure": {"cell": {"a": 33.423, "b": 3.892, "c": 14.464, "beta": 90.36}, "sites": [["Bi", "4i", 0.1344, 0, 0.4855], ["Bi", "4i", 0.3228, 0, 0.7699], ["Bi", "4i", 0.447, 0, 0.2902], ["In", "2a", 0, 0, 0], ["In", "2c", 0, 0, 0.5], ["In", "4i", 0.0698, 0, 0.22], ["In", "4i", 0.2179, 0, 0.9161], ["In", "4i", 0.3264, 0, 0.2799], ["In", "4i", 0.4022, 0, 0.0059], ["S", "4i", 0.0057, 0, 0.3187], ["S", "4i", 0.0621, 0, 0.9013], ["S", "4i", 0.1144, 0, 0.6816], ["S", "4i", 0.1251, 0, 0.1028], ["S", "4i", 0.193, 0, 0.3482], ["S", "4i", 0.2217, 0, 0.7372], ["S", "4i", 0.2277, 0, 0.0902], ["S", "4i", 0.3185, 0, 0.4591], ["S", "4i", 0.3376, 0, 0.1016], ["S", "4i", 0.397, 0, 0.6897], ["S", "4i", 0.4472, 0, 0.4729], ["S", "4i", 0.4661, 0, 0.8947]], "relaxed_in": "r²SCAN", "starting_structure": "a calculated one from the Materials Project"}, "values": {"host_band_gap_eV": 2.23, "stable_charges": [1, -1], "transition_levels": [{"charges": "+1/-1", "above_valence_band_eV": 1.4, "below_conduction_band_eV": 0.83}]}, "ground_state": {"method": "r²SCAN", "program": "our DFT code", "energy_above_hull_meV_per_atom": 10, "magnetic_order": "none"}, "notes_on_the_results": {"notes": ["Charges from +1 to −1 were calculated, in a supercell of 120 atoms whose images lie 11.7 Å apart. There, at one mean-value k-point, away from Γ, VASP relaxed 13 defect structures with PBEsol, and then, with r²SCAN, the best at each charge that the defect held. A relaxation stops, often at its first step in the second functional, once it is predicted to gain under 4 meV more in the first or 8 meV in the second, and that gain is counted. One that runs out of steps may have up to 50 meV left. The size correction (after Kumagai and Oba) uses a static permittivity of 28 to 62 by axis. Of three sites it is on the one that is lowest at a charge of +1, by 0.42 and 0.45 eV in PBEsol. Its other charges were started only there, and on another site its levels may differ.", "As the Fermi level rises through the gap, the defect's charge goes from +1 to −1. (+1/−1) lies 1.40 eV above the valence-band top and 0.83 eV below the conduction-band bottom. It takes more than one electron at once (negative U), and there the charge 0 lies 0.15 eV higher.", "Counting from the valence-band top, the study from r²SCAN's energies, in HSE06's gap of 2.1 eV, has (+1/0) at 1.21 eV; (0/−1) at 1.32 eV. That puts (+1/0) 0.88 eV and (0/−1) 0.77 eV below HSE06's conduction-band bottom. That study's energy at a charge of 0 isn't plain r²SCAN's, whose self-interaction tends to spread a carrier. The trapped electron's energy is taken from its orbital, as calculated in the same structure without that carrier. Not all of that study's levels are settled.", "At a charge of +1, it has 5 S at 2.04 to 3.38 Å, where Bi had 5 S at 2.64 to 3.19 Å, and lies 0.8 Å off the site. At a charge of −1, it has 2 S at 2.07 Å, where Bi had 5 S at 2.64 to 3.19 Å (of which 3 S are now 3.27 to 3.43 Å away), and lies 0.4 Å off the site.", "With self-interaction taken out, the study in r²SCAN traps an electron 0.88 eV from the conduction-band bottom, at a charge of 0. Methods can differ by half an eV or more on such a carrier, even on one structure.", "The remaining notes are on the crystal's structure and ground state.", "The ground state's band edges weren't searched for again with spin–orbit coupling, so its gap with that may be too wide.", "Spin–orbit coupling narrows the gap in r²SCAN little, if at all. In our tests on such compounds of Pb, Bi or Po, that gap was typically 20 to 30% narrower than HSE06's, which may itself be too wide."], "on_the_method": {"known_error": "This sort of defect wasn't checked systematically, but donors' levels deeper than 0.1 eV were 0.4 eV from measured ones on average, and anion vacancies' 0.2 eV."}}, "run_times": {"this_property": ["Our DFT code, r²SCAN DFPT permittivity and Born charges with their ground state (40 atoms, 40 k-points, further k-points of its own for the field's response): 3.8 min on 16 vCPUs (AMD EPYC).", "Our DFT code, RPA@r²SCAN dielectric matrix at one q-point with its ground state (40 atoms, 3 k-points, 3,925 empty bands, 100 eV screening cutoff): 12 min on 16 vCPUs (Intel Xeon).", "Our DFT code, DD-RSH-CAM single point (40 atoms, 10 k-points): 3.9 min on 32 vCPUs (Intel Xeon).", "Our DFT code, DD-RSH-CAM's screened stand-in single point with band energies (40 atoms, 10 k-points, bands at 4 k-points): 7.3 min on 32 vCPUs (Intel Xeon).", "Our DFT code, r²SCAN single point (40 atoms, 20 k-points): 7 s on 16 vCPUs (AMD EPYC).", "Our DFT code, HSE06 single point with band energies (40 atoms, 10 k-points, bands at 4 k-points): 4.7 min on 32 vCPUs (AMD EPYC).", "Our DFT code, r²SCAN single point with band energies (40 atoms, 40 k-points, bands at 4 k-points): 12 s on 16 vCPUs (AMD EPYC).", "Our DFT code, r²SCAN DFPT Γ-point phonons, permittivity and Born charges with their ground state (40 atoms, 40 k-points, further k-points of its own for the field's response): 10 min on 16 vCPUs (AMD EPYC).", "Our DFT code, r²SCAN DFPT Γ-point phonons with their ground state (40 atoms, 96 k-points): 39 min on 16 vCPUs (AMD EPYC).", "pydefect, finite-size charge corrections, 21 runs: 2 to 6 s each on 4 vCPUs, summing to 55 s.", "Its runs, timed or not, include those on the perfect crystal, and the semilocal search for the defect's structures."]}}